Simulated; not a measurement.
{"formula": "Rb3ScCl6", "space_group": "Fm-3m", "property": "band gap under pressure", "method": {"name": "r²SCAN+rVV10, from cells of slightly less and more volume with the shape and atoms relaxed, at 0 K", "program": "dft", "known_error": "In our tests of r²SCAN on nine mostly stiff crystals without moments, the gap's dE/d ln V was on average 1.0 eV from the measured one and its dE/dP 7 meV per GPa, though a soft crystal's error per GPa can be many times that."}, "notes": ["The remaining notes are on the crystal's structure and ground state.", "A real form can lie above another if it is made at high pressure or temperature. DFT can also misrank two forms, as r²SCAN puts rutile above anatase, and hcp Co above bcc.", "The gap of a halide in r²SCAN+rVV10 is typically 25 to 35% too narrow, by our tests."], "caution": "Some of these results are doubtful; see the notes after them.", "structure": {"cell": {"a": 10.97}, "sites": [["Rb", "4a", 0, 0, 0], ["Rb", "8c", 0.25, 0.25, 0.25], ["Sc", "4b", 0.5, 0.5, 0.5], ["Cl", "24e", 0.2748, 0, 0]], "relaxed_in": "r²SCAN+rVV10", "starting_structure": "a measured one from the Crystallography Open Database"}, "values": {"gap_slope_with_pressure_meV_per_GPa": 54.4, "gap_slope_with_log_volume_eV": -1.14, "least_direct_gap_slope_with_log_volume_eV": -1.16, "hydrostatic_bulk_modulus_GPa": 21.0}, "ground_state": {"method": "r²SCAN+rVV10", "program": "dft", "energy_above_hull_meV_per_atom": 77, "band_gap_eV": 4.61, "magnetic_order": "none"}, "notes_on_the_results": {"notes": ["With 2% less and more volume (steps of 0.02 in ln V), and the shape and atoms relaxed, the pressure changes by +0.44 and −0.40 GPa, which is a bulk modulus of 21.0 GPa.", "The r²SCAN+rVV10 gap changes by +23 meV when squeezed and by −23 meV when stretched, so dE/d ln V is −1.14 eV and dE/dP is 54.4 meV per GPa.", "The least direct gap changes by +24 meV when squeezed and by −23 meV when stretched, so its dE/d ln V is −1.16 eV and its dE/dP is 55.5 meV per GPa.", "Its elastic constants didn't settle whether the structure is mechanically stable, and these results are for it with its symmetry kept.", "The remaining notes are on the crystal's structure and ground state.", "Its volume ends 8% larger than in the measured structure from which it began, which is beyond the usual error.", "The crystal lies 77 meV per atom above another structure of this formula, one built by analogy with a form of K₃ScCl₆, in space group P2_1/c."]}, "run_times": {"this_property": ["r²SCAN+rVV10 relaxation in a fixed cell, 3 runs (10 atoms, 5×5×5 k-mesh): from 6 s (2 steps) to 7 s (3 steps) on 16 vCPUs (AMD EPYC), summing to 20 s.", "r²SCAN+rVV10 single point with band energies, 3 runs (10 atoms, 3×3×3 k-mesh, bands at 9 k-points): 7 s each on 4 vCPUs (AMD EPYC), summing to 21 s.", "Together these used 6.7 vCPU-minutes."]}}